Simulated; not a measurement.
{"formula": "ScNi6B4", "space_group": "I-42m", "property": "orbital make-up of the electronic states", "method": {"name": "r²SCAN, with Löwdin's projections of the states", "program": "our DFT code", "known_error": "In our tests on 61 crystals, our DFT code and VASP agreed within 0.05 eV on a centre and 1 point on a share nine times in ten, but another choice of orbitals often changes a share by 10 to 60% of itself, and typically moves a centre by 0.1 eV, or by 0.3 for an early metal's d and 0.7 for a metal's p."}, "notes": ["Our DFT code projects the states on free atoms' orbitals, made orthogonal by Löwdin's method, and our own script averages over energy, so counts and shares are approximate.", "A shell's centre is the mean energy of the middle 80% of its filled states, over all its element's atoms, and its marks are the means around their 10% and 90% points. Its count includes its share of the bonds, so a formally empty shell has one too.", "Energies are from the Fermi level, and states are counted down to −12 eV, or −17 for Sc 3d and B 2p. A shell may have gaps between its marks, so its centre is a mean and needn't be a level. Weight in a distant band can pull a mark far out, and the centre too.", "Densities of states are of both spins, and are converged to about 5%, except beside narrow peaks and in dips. Those at the Fermi level are averaged over about 0.1 eV, so beside a steep edge they take in its tail.", "The rest of the states lies in shells that aren't named, such as most elements' outer s, or in no orbital, as between the atoms. Most metals' empty p shells aren't projected on, so their neighbours' counts and shares take in part of that weight.", "The d shell of Sc is wide enough to take in part of the neighbours' states, so its weight in the filled states and at the Fermi level can be too high."], "values": {"filled_shells": {"Sc 3d": {"electrons_per_atom": 1.9, "centre_eV": -3.44, "lower_mark_eV": -6.8, "upper_mark_eV": -1.3}, "Ni 3d": {"electrons_per_atom": 8.8, "centre_eV": -2.57, "lower_mark_eV": -4.5, "upper_mark_eV": -1.1}, "B 2p": {"electrons_per_atom": 2.8, "centre_eV": -5.87, "lower_mark_eV": -10.6, "upper_mark_eV": -1.9}}, "states_at_the_fermi_level_per_eV_per_atom": 0.45, "mean_states_per_eV_per_atom_in_ranges_from_the_fermi_level": {"−1.5 to 0 eV": 0.76, "−0.3 to 0 eV": 0.27, "0 to 0.3 eV": 0.64, "0 to 1.5 eV": 0.44}, "shares_at_the_fermi_level_percent": {"Ni 3d": 61, "B 2p": 22, "Sc 3d": 4, "the rest": 14}, "states_at_the_fermi_level_per_eV_per_atom_of_its_element": {"Sc 3d": 0.19, "Ni 3d": 0.5, "B 2p": 0.28}}, "structure": {"cell": {"a": 5.185, "c": 7.72}, "sites": [["Sc", "2a", 0, 0, 0], ["Ni", "4c", 0, 0.5, 0], ["Ni", "8i", 0.2019, 0.2019, 0.2817], ["B", "8i", 0.1385, 0.1385, 0.5691]], "relaxed_in": "r²SCAN", "starting_structure": "a calculated one from the Alexandria database"}, "ground_state": {"method": "r²SCAN", "program": "our DFT code", "energy_above_hull_meV_per_atom": 116, "magnetic_order": "none"}, "notes_on_the_results": {"notes": ["Within 1.5 eV of the Fermi level the density of states, per eV and atom and averaged over about 0.1 eV, is highest (1.63) at −1.45 eV. Within 1.5 eV of the Fermi level it is lowest (0.21) at −0.25 eV."]}, "run_times": {"this_property": ["Our DFT code, r²SCAN single point with density of states (11 atoms, 9×9×9 k-mesh, 17×17×17 k-mesh for the density of states): 63 s on 16 vCPUs (Intel Xeon)."]}}